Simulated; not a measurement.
{"formula": "NaNpO2(CO3)", "space_group": "Pmn2_1", "property": "magnetic ground state among collinear orders", "method": {"name": "r²SCAN+U (U = 1 eV on Np)", "program": "dft", "known_error": "Our tests don't give its error for the magnetic order of a compound of Np or Pu, and it can choose the wrong order, or give one to a crystal that really has none."}, "notes": ["The moments are spins alone, and a site's is that within a sphere whose radius is about 0.4 of its atom's shortest bond.", "A label such as O2 counts that element's sites, in the structure's order.", "The values with spin–orbit coupling rest on a further run, with no atom moved and the spins started along c. All the others leave it out.", "The moments on neptunium are the spins alone, without the orbital moment, which opposes the spin and is usually as large or larger. The real moments on neptunium, and their order, may be quite different, or they may vanish."], "caution": "Some of these results are doubtful; see the notes after them.", "structure": {"cell": {"a": 4.893, "b": 4.39, "c": 10.596}, "sites": [["Na", "2a", 0, 0.2779, 0], ["Np", "2a", 0, 0.7655, 0.255], ["C", "2a", 0, 0.8502, 0.7517], ["O", "2a", 0, 0.1386, 0.7799], ["O", "2a", 0, 0.7421, 0.4267], ["O", "2a", 0, 0.7796, 0.0817], ["O", "4b", 0.2321, 0.7233, 0.7381]], "relaxed_in": "r²SCAN+U (U = 1 eV on Np)", "starting_structure": "a calculated one from the Materials Project"}, "values": {"magnetic_order": "ferromagnetic", "kind_of_order_is_decided_in_this_method": false, "net_moment_μB_per_formula_unit": 2.0, "magnetisation_T": 0.2, "site_moments_μB": {"Np": 1.56, "O2": -0.09, "O3": -0.08}, "with_spin_orbit": {"sizes_of_spin_moments_μB": {"Np": 1.5}, "net_spin_moment_μB_per_formula_unit": 1.93}, "without_it_on_the_same_k_points": {"sizes_of_spin_moments_μB": {"Np": 1.56}, "net_spin_moment_μB_per_formula_unit": 2.0}, "list_of_orders": [{"order": "spins opposed in none of the Np–Np pairs at 4.39 Å, none at 4.89 Å and all at 6.19 Å", "energy_meV_per_magnetic_atom": -0.1}, {"order": "spins opposed in none of the Np–Np pairs at 4.39 Å, none at 4.89 Å and half at 6.19 Å", "energy_meV_per_magnetic_atom": 0.0}, {"order": "spins opposed in all of the Np–Np pairs at 4.39 Å, none at 4.89 Å and all at 6.19 Å", "energy_meV_per_magnetic_atom": 0.0}, {"order": "parallel spins", "energy_meV_per_magnetic_atom": 0}]}, "ground_state": {"method": "r²SCAN+U", "program": "dft", "energy_above_hull_meV_per_atom": 0}, "notes_on_the_results": {"notes": ["By their coarse meshes of k-points, the list's energies can be several meV off.", "The lowest orders that were compared lie within 1 meV per magnetic atom of each other, so in this method the crystal would order only below about 10 K, if at all, unless other pairs of spins couple more strongly.", "The magnetic order is undecided, since the lowest states are too close to rank with confidence. One of them has opposed spins and no net moment, and the values are for another.", "No state is clearly lower than this one, of those found from nine collinear starts. The list's distances and energies, per Np, are from rougher runs with fewer k-points, on the structure relaxed from parallel spins. With the full k-points, and relaxed only where that promised a gain, the best other state lies 0.1 meV per Np lower. That is so slight that parallel spins are shown by convention. In the rougher runs, an opposed order at 0.0 meV per Np has a gap in r²SCAN+U that is 0.15 eV wider than parallel spins'. The list leaves out further states, from 0.0 up.", "The electrons with a U may settle in several states, and this is the lowest that a search found in this cell."]}}